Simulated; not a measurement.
{"formula": "BaSr2Ag3", "space_group": "P4/mmm", "property": "orbital make-up of the electronic states", "method": {"name": "r²SCAN, with Löwdin's projections of the states", "program": "our DFT code", "known_error": "In our tests on 61 crystals, our DFT code and VASP agreed within 0.05 eV on a centre and 1 point on a share nine times in ten, but another choice of orbitals often changes a share by 10 to 60% of itself, and typically moves a centre by 0.1 eV, or by 0.3 for an early metal's d and 0.7 for a metal's p."}, "notes": ["Our DFT code projects the states on free atoms' orbitals, made orthogonal by Löwdin's method, and our own script averages over energy, so counts and shares are approximate.", "A shell's centre is the mean energy of the middle 80% of its filled states, over all its element's atoms, and its marks are the means around their 10% and 90% points. Its count includes its share of the bonds, so a formally empty shell has one too.", "Energies are from the Fermi level, and states are counted down to −12 eV, or −17 for Ba 5p. A shell may have gaps between its marks, so its centre is a mean and needn't be a level. Weight in a distant band can pull a mark far out, and the centre too.", "Densities of states are of both spins, and are converged to about 5%, except beside narrow peaks and in dips. Those at the Fermi level are averaged over about 0.1 eV, so beside a steep edge they take in its tail.", "The rest of the states lies in shells that aren't named, such as most elements' outer s, or in no orbital, as between the atoms. Most metals' empty p shells aren't projected on, so their neighbours' counts and shares take in part of that weight.", "The empty d shells of Ba and Sr are projected on for the shares, and not for the counts.", "The d shells of Ba and Sr are wide enough to take in part of the neighbours' states, so their weight at the Fermi level can be too high.", "These states are calculated without spin–orbit coupling, which would split Ba 5p."], "values": {"filled_shells": {"Ba 5p": {"electrons_per_atom": 6.0, "centre_eV": -14.37, "lower_mark_eV": -14.7, "upper_mark_eV": -14.1}, "Ag 4d": {"electrons_per_atom": 9.9, "centre_eV": -4.91, "lower_mark_eV": -5.1, "upper_mark_eV": -4.7}}, "states_at_the_fermi_level_per_eV_per_atom": 0.79, "mean_states_per_eV_per_atom_in_ranges_from_the_fermi_level": {"−1.5 to 0 eV": 0.34, "−0.3 to 0 eV": 0.71, "0 to 0.3 eV": 0.81, "0 to 1.5 eV": 0.77}, "shares_at_the_fermi_level_percent": {"Sr 4d": 42, "Ba 5d": 26, "Ag 4d": 2, "the rest": 30}, "states_at_the_fermi_level_per_eV_per_atom_of_its_element": {"Ba 5d": 1.22, "Sr 4d": 1.0, "Ag 4d": 0.032}}, "structure": {"cell": {"a": 3.967, "c": 11.83}, "sites": [["Ba", "1a", 0, 0, 0], ["Sr", "2g", 0, 0, 0.338], ["Ag", "1d", 0.5, 0.5, 0.5], ["Ag", "2h", 0.5, 0.5, 0.1836]], "relaxed_in": "r²SCAN", "starting_structure": "a calculated one from the Alexandria database"}, "ground_state": {"method": "r²SCAN", "program": "our DFT code", "energy_above_hull_meV_per_atom": 55, "magnetic_order": "none"}, "notes_on_the_results": {"notes": ["Within 1.5 eV of the Fermi level the density of states, per eV and atom and averaged over about 0.1 eV, is highest (0.91) at +1.45 eV. Within 1.5 eV of the Fermi level it is lowest (0.13) at −1.25 eV."]}, "run_times": {"this_property": ["Our DFT code, r²SCAN single point with density of states, 2 runs (6 atoms, 243 k-points, 1,734-point k-mesh for the density of states): 45 s each on 4 vCPUs (AMD EPYC).", "Of these, the runs added for the analysis of the shells (methods run: r²SCAN) used 3.0 vCPU-minutes.", "Of these, the runs added for the analysis of the Fermi level (methods run: r²SCAN) used 3.0 vCPU-minutes.", "A calculation may also rest on runs that weren't added for it."]}}